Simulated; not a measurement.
{"formula": "HfRh3Si2", "space_group": "C2/m", "property": "relaxed structure and formation energy", "method": {"name": "r²SCAN", "program": "dft", "known_error": "On alloys and other crystals with few anions or none in our tests, it missed measured formation enthalpies by 0.05 eV per atom and volumes by 1.5% on average. Its competing phases and elements may have used any of our builds. Put on one zero, their energies agreed within 0.13 meV per atom in nine of ten, but about one magnetic run in fifty ended in another state."}, "notes": ["A learned potential took the relaxation's first steps, and DFT finished it. No distortion of lower symmetry was looked for, except any that an order of spins or orbitals brings, so the crystal may be unstable against one.", "The values with spin–orbit coupling rest on a further run, with no atom moved. All the others leave it out.", "The hull is built from a list of measured and predicted phases of these elements, in the same method. Most of those were relaxed by a learned potential and then loosely by DFT, which in a few left the potential's cell as it was.", "In our tests the cohesive energies of 22 transition metals missed by 0.4 eV per atom on average, and a compound carries its elements' errors in proportion.", "The states at the Fermi level are averaged over about 0.1 eV.", "A label such as Hf1 counts that element's sites, in the structure's order.", "The formation energy is relative to hcp Hf, fcc Rh and diamond Si.", "Our list of phases has no other structure of this formula, so none was compared."], "structure": {"cell": {"a": 15.662, "b": 3.826, "c": 9.487, "beta": 108.89}, "sites": [["Hf", "2a", 0, 0, 0], ["Hf", "4i", 0.1571, 0, 0.6874], ["Rh", "2d", 0, 0.5, 0.5], ["Rh", "4i", 0.0372, 0, 0.3232], ["Rh", "4i", 0.2193, 0, 0.3893], ["Rh", "4i", 0.3206, 0, 0.0436], ["Rh", "4i", 0.3842, 0, 0.8087], ["Si", "4i", 0.1955, 0, 0.129], ["Si", "4i", 0.3632, 0, 0.5511], ["Si", "4i", 0.458, 0, 0.2201]], "relaxed_in": "r²SCAN", "before_relaxation": {"source": "a calculated one from the Alexandria database", "space_group": "C2/m", "cell": {"a": 15.792, "b": 3.846, "c": 9.549, "beta": 108.76}, "sites": [["Hf", "2a", 0, 0, 0], ["Hf", "4i", 0.1581, 0, 0.6885], ["Rh", "2d", 0, 0.5, 0.5], ["Rh", "4i", 0.0368, 0, 0.3223], ["Rh", "4i", 0.2195, 0, 0.3888], ["Rh", "4i", 0.3204, 0, 0.0446], ["Rh", "4i", 0.3846, 0, 0.8099], ["Si", "4i", 0.1948, 0, 0.1281], ["Si", "4i", 0.3632, 0, 0.5509], ["Si", "4i", 0.4574, 0, 0.2199]]}}, "values": {"formation_energy_eV_per_atom": -0.927, "energy_above_hull_meV_per_atom": 75, "cohesive_energy_eV_per_atom": 6.26, "band_gap_eV": 0.0, "states_at_fermi_level_per_eV_per_atom": 0.47, "unenhanced_sommerfeld_coefficient_mJ_per_K2_per_mol_of_atoms": 1.12, "density_g_per_cm3": 10.06, "volume_Å3_per_atom": 14.94, "magnetic_order": "none", "formation_energy_with_spin_orbit_eV_per_atom": -0.923, "band_gap_with_spin_orbit_eV": 0.0, "states_at_fermi_level_with_spin_orbit_per_eV_per_atom": 0.48, "dimensions_of_bonding": 3, "is_polar": false, "nearest_neighbours_Å": {"Rh–Si": 2.26, "Hf–Rh": 2.85, "Hf–Si": 2.9}, "neighbours": {"Hf1": "6 Rh (4 at 2.85 and 2 at 2.93 Å) and 6 Si (2 at 2.91 and 4 at 3.06 Å)", "Hf2": "6 Si (2 at 2.90, 2 at 2.95 and 2 at 3.07 Å) and 10 Rh at 2.97 to 3.37 Å", "Rh1": "4 Si (2 at 2.34 and 2 at 2.52 Å), 4 Rh at 2.73 Å and 4 Hf at 3.17 Å", "Rh2 and Rh3": "4 Si at 2.28 to 2.51 Å, 5 Rh at 2.72 to 2.80 Å and 3 Hf at 2.93 to 3.36 Å", "Rh4": "4 Si (1 at 2.26, 1 at 2.35 and 2 at 2.48 Å), 3 Rh (1 at 2.72 and 2 at 2.84 Å) and 2 Hf at 3.12 Å", "Rh5": "4 Si (1 at 2.36, 2 at 2.46 and 1 at 2.57 Å), 5 Rh (1 at 2.72, 2 at 2.78 and 2 at 2.80 Å) and 3 Hf (2 at 2.85 and 1 at 3.37 Å)", "Si1": "6 Rh at 2.35 to 2.48 Å and 3 Hf (1 at 2.91 and 2 at 3.07 Å)", "Si2": "7 Rh at 2.28 to 2.51 Å and 2 Hf at 2.90 Å", "Si3": "5 Rh at 2.26 to 2.57 Å, 1 Si at 2.94 Å and 4 Hf (2 at 2.95 and 2 at 3.06 Å)"}, "shortest_distances_of_other_pairs_Å": {"Hf–Hf": 3.83}, "lowest_mixture_of_other_formulas": [{"formula": "Hf4Rh7Si6", "space_group": "Im-3m", "share_of_atoms": 0.405, "formation_energy_eV_per_atom": -1.049, "structure_is_from": "Alexandria"}, {"formula": "HfRh4Si2", "space_group": "Pnma", "share_of_atoms": 0.333, "formation_energy_eV_per_atom": -0.99, "structure_is_by_analogy": true}, {"formula": "HfRh6Si4", "space_group": "P-6m2", "share_of_atoms": 0.262, "formation_energy_eV_per_atom": -0.944, "structure_is_from": "Alexandria"}], "energy_above_that_mixture_meV_per_atom": 75}, "notes_on_the_results": {"notes": ["No lower state came from starting with parallel or opposed spins."]}, "run_times": {"relaxation_and_ground_state": ["The learned potential PET-MAD, first guess at the structure, which DFT may not use (18 atoms): 11 s on 4 vCPUs (AMD EPYC).", "r²SCAN single point (18 atoms, 36 k-points, spin-polarised): 48 s on 4 vCPUs (Intel Xeon).", "r²SCAN single point, 11 runs (18 atoms): from 8 s to 43 s (both of those: 120 k-points, spin-polarised, light settings) on 16 vCPUs, summing to 3.8 min.", "r²SCAN relaxation (18 atoms, 144 k-points, 6 steps): 36 s on 16 vCPUs (Intel Xeon).", "r²SCAN single point with band energies (18 atoms, 200 k-points, bands at 268 k-points): 43 s on 16 vCPUs (Intel Xeon).", "r²SCAN single point with density of states (18 atoms, 81 k-points, 648-point k-mesh for the density of states): 21 s on 16 vCPUs (Intel Xeon).", "r²SCAN+SOC single point with density of states (18 atoms, 81 k-points, 648-point k-mesh for the density of states): 2.1 min on 16 vCPUs (Intel Xeon).", "Together these used 2.1 vCPU-hours."]}}